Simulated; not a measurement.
{"formula": "ErFe2Ge2", "space_group": "I4/mmm", "property": "surface energy and work function", "of": {"face": "(0 0 1)", "terminations": ["Er, with Ge at 1.23 Å beneath it as cut", "Ge, with 2 Fe at 1.48 Å beneath it as cut"]}, "method": {"name": "r²SCAN on a slab", "program": "our DFT code", "known_error": "In our r²SCAN tests on four faces of Fe and Ni, work functions were 0.25 to 1.0 eV too low, and Fe's mean surface energy matched measurement; other magnets' are untested."}, "notes": ["The slab was started in the crystal's magnetic order, and no other was tried at the face.", "The surface stress is rough: in our test on one face of a metal, it went from 0.8 to 1.9 N/m with the mesh and the thickness.", "The moments are sizes, for each element's outermost atoms, however deep those lie. Each is within a sphere whose radius is about 0.4 of its atom's shortest bond, so a change in that bond at the face changes the value by that alone.", "The cut breaks 26.5 Er–Fe (3.34 Å), 26.5 Er–Ge (3.01 Å) and 6.6 Ge–Ge (2.46 Å) bonds per nm², for the two new faces together.", "The slab's two sides differ, so its energy and stress are their means, and any pair of numbers is in the order of the terminations.", "The slab is bare and stoichiometric. A learned potential (PET-OMat) chose its cut and starting positions, from which r²SCAN relaxed it, with its middle held. A reconstruction may have been missed, and no other thickness was tried.", "The remaining notes are on the crystal's structure and ground state.", "Er is calculated as trivalent, with its 4f electrons held in the core, so their moment and levels are left out. Its PAW file is pslibrary's, regenerated with an added f projector that was set by agreement with VASP.", "r²SCAN can give a metal moments that are too large, or that the real one lacks, and can choose the wrong order."], "structure": {"cell": {"a": 3.887, "c": 10.851}, "sites": [["Er", "2a", 0, 0, 0], ["Fe", "4d", 0, 0.5, 0.25], ["Ge", "4e", 0, 0, 0.3867]], "relaxed_in": "r²SCAN", "starting_structure": "a calculated one from the Materials Project", "slab": {"atoms": 10, "thickness_A": 10.9, "surface_cell": {"a": 3.89, "b": 3.89, "gamma": 90.0}}}, "values": {"mean_surface_energy_J_per_m2": 1.68, "work_function_eV": [2.59, 4.6], "mean_tensile_surface_stress_averaged_over_directions_N_per_m": 0.1, "outer_atoms_move_out_from_slab_middle_A": [{"Er": -0.4}, {"Ge": -0.14}], "moment_within_spheres_of_topmost_atoms_μB": [{"Fe": 2.82}, {"Fe": 2.48}], "their_moment_within_spheres_in_the_crystal_μB": [{"Fe": 2.75}, {"Fe": 2.75}]}, "ground_state": {"method": "r²SCAN", "program": "our DFT code", "energy_above_hull_meV_per_atom": 0, "magnetic_order_without_4f_moments": "ferromagnetic"}, "notes_on_the_results": {"notes": ["Another cut of this face gives 1.64 J/m²."]}, "run_times": {"this_property": ["The learned potential PET-OMat, first guess at the structure, which DFT may not use (5 atoms): 8 s on 4 vCPUs (Intel Xeon).", "The learned potential PET-OMat, screening and relaxations of candidate slabs, 3 runs (at most 96 atoms): from 22 s (1 face) to 92 s (12 faces) on 16 vCPUs, summing to 2.3 min.", "Our DFT code, r²SCAN relaxation in a fixed cell, 5 runs (spin-polarised, cell with vacuum): from 35 s (10 atoms, 100 k-points, 5 steps) to 2.4 min (20 atoms, 50 k-points, 5 steps) on 16 vCPUs, summing to 6.8 min.", "Our DFT code, r²SCAN single point, 7 runs (spin-polarised): from 25 s (5 atoms, 3,528 k-points) to 3.3 min (30 atoms, 70 k-points, cell with vacuum) on 16 vCPUs, summing to 8.9 min.", "Our DFT code, r²SCAN single point, 3 runs (spin-polarised): from 70 s (5 atoms, 2,352 k-points) to 2.2 min (5 atoms, 2,450 k-points) on 4 vCPUs (Intel Xeon), summing to 4.8 min.", "Together these used 5.1 vCPU-hours.", "These runs were for 5 cuts of its faces together."]}}